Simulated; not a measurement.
{"material": "amorphous Ta₀.₉Sm₀.₁O₂.₄ on monolayer WS₂", "family": "amorphous insulators on monolayer channels", "design": {"channel": "WS2", "host": "Ta", "guest": "Sm", "share": 0.1, "nitrogen": 0}, "what": "one periodic stack of amorphous Ta₀.₉Sm₀.₁O₂.₄ and monolayer WS₂, with two interfaces", "formula": "Sm3Ta27W12H8O76S24", "method": "A stack is periodic, with one perfect trigonal prismatic sheet of 12 formula units between the two faces of a film of the insulator. The film was melted and quenched alone by the learned potential PET-MAD, with every mass set to 25 u, and four hydrogens on each face, which extra anions balance (two H₂O in an oxide). Restraints kept it within 21 Å, the anions apart, and each hydrogen on an anion near its face. That potential, with D3's dispersion, laid the sheet on the film and set the stack's height. Then r²SCAN+rVV10 relaxed its atoms for up to about eight steps at Γ, and r²SCAN at one other k-point lined up the sheet and the film's middle by the potentials at their atoms. The insulator's edges are medians over 6 cells of the glass alone, which PET-MAD quenched and r²SCAN relaxed. They are from PBE0 with 1/ε∞ of exact exchange, in one snapshot of PET-MAD's zero-point and 300 K vibrations. The sheet is cut from the 2H crystal, as r²SCAN+rVV10 relaxes that. Its edges are the free sheet's in HSE06, each moved as spin–orbit coupling moves r²SCAN's. The code is our DFT code, but for the crystal, the spin–orbit shifts and the glass's ε∞, which are VASP's.", "check_against_measurements": {"summary": "This method failed its check, against 20 barriers for holes by photoemission on MoS₂ and WS₂ of one or more layers. A change of insulator was 1.31 eV off (root mean square), where 0.5 was allowed and predicting no change gives 1.28. The values were 1.0 eV off, and the worst, one each of TiO₂ and ZnO, 2.5 eV. Three changes of channel on silica were 0.95 eV off, against 0.57. Six conduction edges by internal photoemission were from 0.4 eV too low to 1.4 eV too high. These figures are from before hydrogen was tethered to the anions in the melt. The channel's gap, which the barrier for electrons subtracts, is unchecked, as are the density, the permittivity and the bonds.", "properties": {}}, "known_limit": "Where our DFT code holds a lanthanide's 4f shell in the core, it uses pslibrary's PAW files with an added f projector. That projector was set by agreement with VASP, so a repeat in VASP isn't wholly independent.", "caveats": ["The barriers rest on the dipoles of the film's faces, which the potential and the assumed amount of hydrogen set, and the standard errors leave that out. The potential feels no long-range field, and nothing keeps a film unpolarised. So a stack's barriers are for the film's middle, between faces whose own can differ by 2 eV. An insulator that is grown on a sheet may meet it quite differently, and its screening of the sheet's gap isn't included.", "A stack has a gap if r²SCAN gives it over 0.3 eV at its one k-point. The others are averaged in, and the mean is unsound if they are the majority.", "The learned potential treated Sm as Y. DFT has Sm with its 4f shell in the core, so the edges leave out any 4f levels.", "By our own rule, a cell is partly crystallised if its cations' strongest Bragg peak is over half a perfect crystal's. Glassy ones have 0.15 to 0.4 of it, and some lie between.", "The hybrid's gaps of these glasses can miss those of real films by about 2 eV either way. Silica's is 9.9 eV against a measured 8.9 (Afanas'ev and Stesmans, 2000).", "The quick quench leaves defects in some films, such as molecules of water, or silicon with under four anions."], "this_stack": {"electron_barrier_ev": 0.56, "hole_barrier_ev": 3.023, "r2scan_gap_at_one_k_point_ev": 2.056}, "mean_of_all_stacks": {"electron_barrier_ev": 0.81, "hole_barrier_ev": 2.774, "percent_with_a_gap": 100.0}, "partly_crystallised": false, "strongest_bragg_peak_of_the_cations": 0.232, "closest_pair_across_without_hydrogen": {"atoms": "S–O", "angstrom": 2.77}, "hydrogens_on_no_anion": 0, "quench_ps": 14.1, "structure_from_learned_potential": {"lattice_angstrom": [[10.97, 0.0, 0.0], [-5.485, 9.5, 0.0], [0.0, 0.0, 26.377]], "sites_fractional": [["W", 0.1616, 0.6525, 0.0601], ["S", 0.8268, 0.3187, 0.0021], ["S", 0.8273, 0.32, 0.1197], ["W", 0.326, 0.985, 0.0617], ["S", 0.9936, 0.6526, 0.0011], ["S", 0.9955, 0.6531, 0.1185], ["W", 0.1603, 0.1528, 0.0604], ["S", 0.8266, 0.8184, 0.0011], ["S", 0.8275, 0.8198, 0.1195], ["W", 0.327, 0.4857, 0.0604], ["S", 0.9936, 0.153, 0.0011], ["S", 0.9932, 0.1522, 0.1195], ["W", 0.4934, 0.8188, 0.0606], ["S", 0.1603, 0.4852, 0.0011], ["S", 0.1606, 0.4862, 0.1197], ["W", 0.4936, 0.3187, 0.0609], ["S", 0.1615, 0.986, 0.0015], ["S", 0.1587, 0.9863, 0.1197], ["W", 0.6607, 0.6528, 0.0607], ["S", 0.3284, 0.3192, 0.0013], ["S", 0.327, 0.3193, 0.1197], ["W", 0.8266, 0.9857, 0.0601], ["S", 0.4943, 0.6523, 0.0014], ["S", 0.4938, 0.6524, 0.1198], ["W", 0.6593, 0.1516, 0.0609], ["S", 0.3277, 0.8207, 0.0015], ["S", 0.3268, 0.8185, 0.1201], ["W", 0.8271, 0.4862, 0.0603], ["S", 0.4912, 0.1499, 0.003], ["S", 0.4936, 0.1527, 0.1206], ["W", 0.9937, 0.8198, 0.0603], ["S", 0.6599, 0.4855, 0.0019], ["S", 0.6614, 0.4866, 0.1199], ["W", 0.9945, 0.3193, 0.0607], ["S", 0.6595, 0.9864, 0.0013], ["S", 0.6604, 0.9857, 0.1197], ["Ta", 0.5428, 0.1582, 0.3117], ["O", 0.6895, 0.569, 0.649], ["O", 0.9271, 0.5645, 0.6557], ["O", 0.4314, 0.7737, 0.6409], ["Ta", 0.545, 0.567, 0.6123], ["O", 0.2518, 0.8406, 0.5344], ["O", 0.8031, 0.3247, 0.7193], ["O", 0.0447, 0.7813, 0.4624], ["O", 0.211, 0.219, 0.618], ["Ta", 0.101, 0.6391, 0.339], ["O", 0.2644, 0.2947, 0.381], ["Ta", 0.2066, 0.9419, 0.4896], ["Ta", 0.8599, 0.6425, 0.8106], ["O", 0.5749, 0.9726, 0.5522], ["Ta", 0.3961, 0.8509, 0.5839], ["Ta", 0.9596, 0.0603, 0.4549], ["Ta", 0.338, 0.189, 0.414], ["O", 0.7907, 0.0618, 0.4739], ["O", 0.3855, 0.1364, 0.3537], ["O", 0.6786, 0.3222, 0.6276], ["O", 0.3232, 0.3474, 0.7677], ["O", 0.0781, 0.6334, 0.27], ["O", 0.5319, 0.3464, 0.4257], ["Ta", 0.8691, 0.275, 0.4703], ["Ta", 0.7359, 0.4459, 0.6875], ["Ta", 0.5542, 0.3967, 0.5006], ["O", 0.6363, 0.6024, 0.4987], ["Ta", 0.8065, 0.1629, 0.7008], ["O", 0.3844, 0.7084, 0.5328], ["Ta", 0.2446, 0.8958, 0.7928], ["O", 0.8979, 0.6577, 0.5475], ["O", 0.2368, 0.0719, 0.8125], ["O", 0.926, 0.5169, 0.3701], ["Ta", 0.2262, 0.244, 0.5489], ["O", 0.8784, 0.1255, 0.2952], ["Ta", 0.7411, 0.4422, 0.3963], ["O", 0.6247, 0.0972, 0.837], ["Ta", 0.1936, 0.5514, 0.5189], ["Ta", 0.546, 0.9229, 0.7985], ["O", 0.4265, 0.6062, 0.3585], ["O", 0.5561, 0.3427, 0.7179], ["Sm", 0.2367, 0.0274, 0.6365], ["O", 0.7423, 0.7009, 0.8338], ["O", 0.5431, 0.8327, 0.4298], ["Ta", 0.2905, 0.7163, 0.6957], ["Ta", 0.843, 0.9569, 0.3204], ["O", 0.7362, 0.1165, 0.635], ["O", 0.4433, 0.1119, 0.2524], ["O", 0.2717, 0.5377, 0.4504], ["Sm", 0.6285, 0.8275, 0.5078], ["Ta", 0.8446, 0.6805, 0.48], ["O", 0.8284, 0.4798, 0.8439], ["Ta", 0.6706, 0.2845, 0.8558], ["O", 0.885, 0.6746, 0.2197], ["O", 0.0134, 0.2487, 0.4337], ["O", 0.2036, 0.4079, 0.5489], ["O", 0.6244, 0.2858, 0.9189], ["Ta", 0.0184, 0.6913, 0.6055], ["O", 0.2235, 0.8006, 0.6355], ["O", 0.3481, 0.293, 0.4843], ["O", 0.459, 0.4112, 0.5645], ["O", 0.0705, 0.7961, 0.336], ["O", 0.8613, 0.2639, 0.8825], ["O", 0.9136, 0.9847, 0.3854], ["O", 0.3645, 0.0402, 0.4494], ["O", 0.9332, 0.8967, 0.2766], ["O", 0.6191, 0.7405, 0.5831], ["O", 0.848, 0.8602, 0.4829], ["O", 0.6924, 0.0217, 0.7461], ["O", 0.2684, 0.1421, 0.7056], ["O", 0.6505, 0.8354, 0.3238], ["O", 0.1939, 0.9225, 0.2319], ["O", 0.9867, 0.1988, 0.7029], ["O", 0.2919, 0.7524, 0.3634], ["O", 0.8152, 0.5858, 0.7445], ["O", 0.7841, 0.631, 0.4081], ["O", 0.0452, 0.7907, 0.8198], ["O", 0.8, 0.2501, 0.5377], ["Sm", 0.219, 0.3345, 0.6949], ["O", 0.046, 0.1399, 0.5208], ["O", 0.4421, 0.0435, 0.6079], ["O", 0.0167, 0.4626, 0.4814], ["O", 0.541, 0.0003, 0.3395], ["O", 0.7311, 0.2314, 0.2788], ["Ta", 0.3974, 0.2319, 0.7615], ["O", 0.2276, 0.0627, 0.5453], ["O", 0.5296, 0.2933, 0.8197], ["Ta", 0.6418, 0.1737, 0.5833], ["O", 0.7554, 0.4642, 0.4762], ["O", 0.6157, 0.8309, 0.831], ["O", 0.1107, 0.5933, 0.5723], ["O", 0.0275, 0.8592, 0.6217], ["Ta", 0.2619, 0.4646, 0.3868], ["O", 0.1902, 0.5287, 0.7002], ["O", 0.4079, 0.0416, 0.7619], ["O", 0.5611, 0.2493, 0.5326], ["O", 0.4023, 0.5117, 0.6566], ["O", 0.1814, 0.7811, 0.7347], ["O", 0.1453, 0.06, 0.4427], ["O", 0.1304, 0.4705, 0.3459], ["O", 0.3514, 0.8489, 0.8329], ["O", 0.7523, 0.274, 0.4196], ["Ta", 0.0381, 0.7984, 0.2631], ["Ta", 0.4888, 0.8106, 0.3654], ["O", 0.6396, 0.3557, 0.3365], ["O", 0.4304, 0.7853, 0.7451], ["H", 0.7926, 0.3318, 0.2788], ["H", 0.8195, 0.1735, 0.2873], ["H", 0.8851, 0.5998, 0.2007], ["H", 0.3426, 0.0389, 0.2418], ["H", 0.823, 0.1631, 0.8826], ["H", 0.1535, 0.0709, 0.8242], ["H", 0.6828, 0.7545, 0.8335], ["H", 0.8813, 0.2929, 0.9179]]}, "structure_after_r2scan": {"lattice_angstrom": [[10.97, 0.0, 0.0], [-5.485, 9.5, 0.0], [0.0, 0.0, 26.377]], "sites_fractional": [["W", 0.1413, 0.6327, 0.055], ["S", 0.8085, 0.2995, 0.9967], ["S", 0.8066, 0.2994, 0.1153], ["W", 0.3062, 0.9656, 0.0557], ["S", 0.9733, 0.6321, 0.9955], ["S", 0.975, 0.6332, 0.1138], ["W", 0.1404, 0.133, 0.055], ["S", 0.8062, 0.7993, 0.9957], ["S", 0.8073, 0.8005, 0.1147], ["W", 0.3073, 0.4661, 0.0553], ["S", 0.9737, 0.134, 0.9958], ["S", 0.9739, 0.1323, 0.115], ["W", 0.4737, 0.7997, 0.0553], ["S", 0.1401, 0.4652, 0.9958], ["S", 0.1414, 0.4668, 0.115], ["W", 0.474, 0.2994, 0.0556], ["S", 0.1405, 0.9662, 0.9955], ["S", 0.139, 0.9662, 0.1145], ["W", 0.6404, 0.6332, 0.0557], ["S", 0.308, 0.2997, 0.9958], ["S", 0.3067, 0.2991, 0.1148], ["W", 0.8069, 0.9666, 0.0552], ["S", 0.474, 0.6331, 0.9959], ["S", 0.4733, 0.633, 0.115], ["W", 0.6399, 0.1328, 0.0555], ["S", 0.3074, 0.8001, 0.9957], ["S", 0.307, 0.799, 0.115], ["W", 0.8066, 0.4659, 0.0554], ["S", 0.4718, 0.1311, 0.9966], ["S", 0.4731, 0.1323, 0.1152], ["W", 0.9733, 0.7998, 0.0549], ["S", 0.6404, 0.4675, 0.9964], ["S", 0.6406, 0.4664, 0.1152], ["W", 0.9741, 0.2997, 0.0561], ["S", 0.64, 0.9668, 0.9957], ["S", 0.6404, 0.9662, 0.1149], ["Ta", 0.5441, 0.1586, 0.3103], ["O", 0.6954, 0.5738, 0.6482], ["O", 0.9278, 0.5593, 0.6586], ["O", 0.4497, 0.7956, 0.6464], ["Ta", 0.5511, 0.5751, 0.6122], ["O", 0.2641, 0.8374, 0.5334], ["O", 0.7868, 0.3205, 0.7241], ["O", 0.0515, 0.7795, 0.465], ["O", 0.2242, 0.2209, 0.6218], ["Ta", 0.1038, 0.6368, 0.3385], ["O", 0.2719, 0.2981, 0.3846], ["Ta", 0.2148, 0.942, 0.492], ["Ta", 0.8682, 0.6542, 0.8112], ["O", 0.5805, 0.9787, 0.5527], ["Ta", 0.4057, 0.8544, 0.5862], ["Ta", 0.9712, 0.0644, 0.4574], ["Ta", 0.3448, 0.1891, 0.4156], ["O", 0.8022, 0.067, 0.4767], ["O", 0.3895, 0.1361, 0.3554], ["O", 0.6807, 0.3246, 0.63], ["O", 0.3331, 0.3701, 0.7727], ["O", 0.0804, 0.6333, 0.2702], ["O", 0.5371, 0.347, 0.4281], ["Ta", 0.876, 0.2785, 0.4731], ["Ta", 0.7342, 0.4498, 0.6897], ["Ta", 0.5594, 0.3977, 0.5028], ["O", 0.6442, 0.6044, 0.5027], ["Ta", 0.8017, 0.1642, 0.7055], ["O", 0.3885, 0.6997, 0.5405], ["Ta", 0.2568, 0.9221, 0.7923], ["O", 0.9, 0.6575, 0.55], ["O", 0.2558, 0.0946, 0.8205], ["O", 0.9272, 0.5142, 0.3698], ["Ta", 0.2351, 0.2416, 0.5524], ["O", 0.8811, 0.1331, 0.2966], ["Ta", 0.7451, 0.4394, 0.397], ["O", 0.6305, 0.108, 0.8389], ["Ta", 0.1973, 0.549, 0.5221], ["Ta", 0.5508, 0.9294, 0.804], ["O", 0.4303, 0.6064, 0.3622], ["O", 0.5478, 0.3545, 0.7154], ["Sm", 0.2405, 0.0218, 0.6482], ["O", 0.7541, 0.7144, 0.8368], ["O", 0.5412, 0.841, 0.4299], ["Ta", 0.3018, 0.7323, 0.6977], ["Ta", 0.8504, 0.9662, 0.3222], ["O", 0.7357, 0.1182, 0.639], ["O", 0.4366, 0.1158, 0.2536], ["O", 0.2794, 0.5442, 0.4541], ["Sm", 0.6368, 0.8313, 0.5077], ["Ta", 0.8521, 0.6798, 0.4811], ["O", 0.8494, 0.4984, 0.8457], ["Ta", 0.6881, 0.2998, 0.855], ["O", 0.8858, 0.678, 0.2225], ["O", 0.0261, 0.2555, 0.4382], ["O", 0.1992, 0.3987, 0.5503], ["O", 0.6347, 0.2947, 0.9168], ["Ta", 0.0178, 0.6858, 0.6079], ["O", 0.2273, 0.7923, 0.6325], ["O", 0.353, 0.2907, 0.4872], ["O", 0.4608, 0.4145, 0.5659], ["O", 0.0686, 0.7908, 0.3378], ["O", 0.885, 0.2901, 0.8723], ["O", 0.9229, 0.9979, 0.387], ["O", 0.3736, 0.0443, 0.4524], ["O", 0.9427, 0.9049, 0.2801], ["O", 0.6294, 0.7524, 0.5868], ["O", 0.8583, 0.8616, 0.4824], ["O", 0.6943, 0.0201, 0.7505], ["O", 0.2593, 0.1491, 0.7161], ["O", 0.659, 0.8382, 0.3264], ["O", 0.1984, 0.9242, 0.2353], ["O", 0.9844, 0.2105, 0.7078], ["O", 0.297, 0.7542, 0.3604], ["O", 0.8126, 0.5888, 0.746], ["O", 0.7865, 0.6283, 0.4102], ["O", 0.0544, 0.8046, 0.8133], ["O", 0.8069, 0.2543, 0.5407], ["Sm", 0.2216, 0.3469, 0.6982], ["O", 0.0535, 0.1347, 0.524], ["O", 0.4473, 0.0455, 0.6107], ["O", 0.0218, 0.4664, 0.4826], ["O", 0.5427, 0.0008, 0.3373], ["O", 0.7279, 0.2292, 0.2748], ["Ta", 0.4066, 0.2539, 0.7664], ["O", 0.2325, 0.0582, 0.5481], ["O", 0.5537, 0.3216, 0.8183], ["Ta", 0.6473, 0.1767, 0.5862], ["O", 0.761, 0.4644, 0.478], ["O", 0.6172, 0.8375, 0.838], ["O", 0.105, 0.5848, 0.5734], ["O", 0.0291, 0.8528, 0.6271], ["Ta", 0.265, 0.4653, 0.3908], ["O", 0.192, 0.5455, 0.7032], ["O", 0.4235, 0.068, 0.7636], ["O", 0.5657, 0.2522, 0.5355], ["O", 0.4095, 0.5285, 0.6561], ["O", 0.2075, 0.8294, 0.7274], ["O", 0.152, 0.0585, 0.4443], ["O", 0.1347, 0.4707, 0.3493], ["O", 0.353, 0.8646, 0.8333], ["O", 0.7584, 0.2749, 0.4219], ["Ta", 0.0392, 0.7998, 0.2649], ["Ta", 0.4933, 0.8118, 0.365], ["O", 0.6425, 0.3539, 0.3378], ["O", 0.4314, 0.7928, 0.7503], ["H", 0.7855, 0.3284, 0.2685], ["H", 0.8216, 0.1777, 0.2864], ["H", 0.8934, 0.6289, 0.1934], ["H", 0.334, 0.0352, 0.2443], ["H", 0.8646, 0.2026, 0.8884], ["H", 0.1721, 0.0931, 0.8323], ["H", 0.693, 0.7631, 0.8385], ["H", 0.9522, 0.367, 0.8934]]}, "definitions": "The barrier for holes is the channel's valence edge less the insulator's, and that for electrons is the insulator's conduction edge less the channel's. By our own rule, the glass's valence edge passes over one filled level for every 20 anions, which in oxides usually puts it 0.2 to 0.7 eV under the highest, and with nitrogen can put it further. Its conduction edge passes over up to as many empty levels that are spread over fewer than ten atoms.", "run_times": ["r²SCAN and HSE06 on the channel in our DFT code, 2 runs (3 to 12 atoms): 22 to 28 s each on 16 vCPUs (AMD EPYC, Intel Xeon).", "melt, quench and vibrations of the glass with PET-MAD, 6 runs (102 atoms): 1,715 to 2,418 s each on 4 vCPUs (AMD EPYC).", "r²SCAN relaxation of the glass in our DFT code, 6 runs (102 atoms): 250 to 516 s each on 16 vCPUs (AMD EPYC, Intel Xeon).", "levels of the glass in our DFT code, once with HSE06 and twice with dielectric-dependent PBE0, 6 runs (102 atoms): 305 to 469 s each on 16 vCPUs (AMD EPYC, Intel Xeon).", "melt and quench of the film with PET-MAD, 16 runs (114 atoms): 1,420 to 2,032 s each on 4 vCPUs (AMD EPYC).", "relaxation of the sheet on the film with PET-MAD and D3, 16 runs (150 atoms): 316 to 597 s each on 4 vCPUs (AMD EPYC).", "r²SCAN+rVV10 relaxation of the stack in our DFT code, 16 runs (150 atoms): 61 to 243 s each on 16 vCPUs (AMD EPYC, Intel Xeon)."]}